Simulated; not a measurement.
{"formula": "FeNpI6", "space_group": "P-31m", "property": "Mössbauer parameters", "of": {"nucleus": "237Np"}, "method": {"name": "r²SCAN+rVV10", "program": "dft", "known_error": "In our tests its isomer shifts missed 6 measured ones by 6 mm/s on average, of a range of 92."}, "notes": ["The parameters are for atoms at rest. They are calculated with harder PAW data than usual. Velocities are for the γ ray of 59.54 keV. They are calculated without the U, on the structure and in the magnetic order that r²SCAN+U+rVV10 gave. The coupling is eQVzz, for the ground level's tabulated quadrupole moment Q of +3886 mb (Stone, IAEA, INDC(NDS)-0833, 2021).", "The isomer shift is against NpAl₂, from the density at the nucleus by a straight line that is fitted to the measured shifts of 6 sites. So few sites, of which only one is in a metal, make the known error itself unsure. The one of Np(VI) was missed by 16 mm/s when it was left out of the fit. We haven't compared this nucleus's calculated couplings with measured ones.", "Spin–orbit coupling is left out, which can move the gradients at and beside Np and I. In our tests it moved some heavy elements' by next to nothing, and Bi's in Bi₂Se₃ by over half.", "The gradients are those of the magnetic state, whose order, uneven filling of the orbitals or slight distortion can give a site a gradient or an asymmetry that the structure's symmetry forbids.", "The remaining notes are on the crystal's structure and ground state.", "A partly filled 5f shell has several states in r²SCAN, and a calculation can end in one that is up to 0.1 eV per atom above the lowest, with another gap and another ranking of the magnetic orders.", "The ground state's moments on neptunium are the spins alone, without the orbital moments that spin–orbit coupling brings. The real moments on neptunium, and their order, may be quite different, or they may vanish.", "r²SCAN puts the filled 5f levels of neptunium too high and the empty ones too low, so the real gap may be much wider than r²SCAN's, as it was by 1.5 to 2 eV in our tests of three dioxides.", "The ground state leaves out spin–orbit coupling, which may narrow its gap.", "r²SCAN+U+rVV10 can choose the wrong magnetic order, or give one to a crystal that really has none."], "caution": "The crystal's structure or ground state is in some doubt; see the notes after the results.", "structure": {"cell": {"a": 7.249, "c": 6.972}, "sites": [["Fe", "1a", 0, 0, 0], ["Np", "1b", 0, 0, 0.5], ["I", "6k", 0.3249, 0, 0.2329]], "relaxed_in": "r²SCAN+U+rVV10 (U = 2.5 eV on Fe)", "starting_structure": "a calculated one from the Alexandria database"}, "values": {"sites": {"Np": {"isomer_shift_mm_per_s": 4, "quadrupole_coupling_mm_per_s": null}}}, "ground_state": {"method": "r²SCAN+U+rVV10", "program": "dft", "energy_above_hull_meV_per_atom": 13, "magnetic_order": "ferrimagnetic"}, "notes_on_the_results": {"notes": ["At Np the calculation gives a quadrupole coupling eQVzz of −23.39 mm/s, from Vzz = −12.0 along c and η = 0.00, with Vzz in 10²¹ V/m².", "No quadrupole coupling is given as a value, since the f shell may be partly filled, and this calculation can't be relied on for which of its orbitals are filled.", "No hyperfine field is given, since at Np it usually comes mostly from the 5f electrons' orbital moment, which needs spin–orbit coupling.", "The remaining notes are on the crystal's structure and ground state.", "Relaxing the crystal in its magnetic order failed or led to another order, so its structure is not its own minimum.", "The electrons with a U may settle in several states, and this is the lowest that a search found in this cell."]}, "run_times": {"this_property": ["r²SCAN+rVV10 single point, 2 runs (32 atoms, spin-polarised): 7.1 min (36 k-points) and 7.6 min (8 k-points) on 16 vCPUs.", "r²SCAN+rVV10 single point with electric field gradients (32 atoms, 36 k-points, spin-polarised, 800 eV cutoff): 9.8 min on 32 vCPUs (AMD EPYC).", "Together these used 9.1 vCPU-hours."]}}